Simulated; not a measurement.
{"formula": "MnHC2O3", "space_group": "P2_1/c", "property": "effective masses", "method": {"name": "r²SCAN without spin–orbit coupling or phonons, as the bare bands' conductivity masses, averaged over each edge's carriers at 300 K", "program": "The DFT code and BoltzTraP2 26.3.1", "known_error": "We have no test on magnets or on bands as narrow as its electrons' and holes', whose masses depend strongly on the functional, and whose real carriers often hop as small polarons."}, "notes": ["A carrier's mass is the harmonic mean over directions.", "The distance to the next band is the least at one k-point, among the states within 0.1 eV of the edge.", "The masses are averaged over magnetic domains.", "The moments are held in their order, which a real crystal may have lost at 300 K. Another order, even of nearly the same energy, can halve or double a heavy mass.", "Values are capped at 50 mₑ. A heavier mass is only rough, and the interpolation's noise can make it far too light.", "The remaining notes are on the crystal's structure and ground state.", "r²SCAN can choose the wrong magnetic order, or give one to a crystal that really has none."], "caution": "Some of these results are doubtful; see the notes after them.", "structure": {"cell": {"a": 3.365, "b": 10.214, "c": 8.686, "beta": 102.14}, "sites": [["Mn", "4e", 0.2025, 0.1159, 0.4202], ["H", "4e", 0.1407, 0.6422, 0.8314], ["C", "4e", 0.3517, 0.082, 0.9451], ["C", "4e", 0.4439, 0.5491, 0.3935], ["O", "4e", 0.1691, 0.1794, 0.8774], ["O", "4e", 0.2198, 0.5971, 0.9316], ["O", "4e", 0.3791, 0.6092, 0.2641]], "relaxed_in": "r²SCAN", "starting_structure": "a measured one from the Crystallography Open Database"}, "values": {"electron_mass_mₑ": 4.0, "electron_masses_by_direction_mₑ": {"along a": 1.3, "normal to the ab plane": "over 50", "along b": "over 50"}, "electron_density_of_states_mass_mₑ": 11, "effective_density_of_conduction_states_at_300_K_per_cm3": 8.6e+20, "distance_to_the_next_conduction_band_of_its_spin_eV": 0.0, "hole_mass_mₑ": 3.9, "hole_masses_by_direction_mₑ": {"along b": 2.6, "at 17° from [101]": 3.0, "at 28° from a": 23}, "hole_density_of_states_mass_mₑ": 7.1, "effective_density_of_valence_states_at_300_K_per_cm3": 4.8e+20, "distance_to_the_next_valence_band_of_its_spin_eV": 0.02}, "ground_state": {"method": "r²SCAN", "program": "dft", "energy_above_hull_meV_per_atom": 245, "magnetic_order": "antiferromagnetic"}, "notes_on_the_results": {"notes": ["Electrons: 1.34 mₑ along a, 140 normal to the ab plane and 210 along b, with a harmonic mean of 3.96. Their density-of-states mass, with all bands and valleys, is 10.6 mₑ. At the edge's own wavevector, the next band of its spin lies 0.02 eV higher. Among the states within 0.1 eV of the edge, that vertical distance falls to zero.", "The gap of these bands, 1.47 eV, is well under HSE06's, 2.86, so their edges may be other states than the real ones, or have other shapes.", "The magnetic cell is twice as large as the crystal's primitive cell. That folds the bands, so the next band can be the same one, brought from another wavevector.", "The remaining notes are on the crystal's structure and ground state.", "Without a U, the gap in r²SCAN of a compound with moments on an open d shell can be several times too narrow."]}, "run_times": {"this_property": ["r²SCAN single point with band energies, 6 runs (56 atoms, 72 k-points, spin-polarised): from 39 s (bands at 2 k-points) to 4.1 min (bands at 290 k-points) on 16 vCPUs (AMD EPYC), summing to 15 min.", "BoltzTraP2, band interpolation and Boltzmann transport (56 atoms, 20 bands, 577 irreducible k-points): 11 s on 4 vCPUs (Intel Xeon).", "Together these used 4.1 vCPU-hours."]}}